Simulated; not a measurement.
{"material": "amorphous SiO₂/largely crystalline HfO₂ with an oxide layer of 75% P and 25% Dy", "family": "dipole layers between amorphous silica and largely crystalline hafnia", "design": {"dopant": "Dy", "codopant": "P", "share": 75}, "added_cations_1e14_per_cm2": {"Dy": 1.81, "P": 5.44}, "method": "Learned potentials made this structure. NEP89 quenched the two films, and PET-MAD relaxed them, and then, with every mass set to 25 u, melted the middle of the stack at 5000 K, held it at 3200 K for 4.5 ps, cooled it to 1400 K in 9 ps and then to 100 K, and relaxed it. r²SCAN in our DFT code at 500 eV (PAW, Γ point, dipole correction) then relaxed it for up to 12 steps, towards 0.12 eV/Å. Atoms tagged 0 stayed where the potentials put them, and those tagged 2 moved as one body. The undoped stacks' and crystalline oxides' values were calculated beforehand in our DFT code, with the same PAW files. A threshold shift is the vacuum step of a blank, which is the same stack with a layer of HfO₂, less this stack's. The learned potential is poor for open 4f shells, so it melted Y in place of Dy, and only the DFT relaxation tells the two apart. There Dy is trivalent, with its 4f electrons held in the core, so their levels are left out of the gap. In trials with P alone, no chain of bonds joined the silica to the hafnia in 3 of 16 cells. The shift of such a cell is that of two separate faces with the oxide between them, and not of a bonded gate stack.", "check_against_measurements": "This method missed its check: for six elements, differences between mean shifts were 0.32 V off, where 0.25 was allowed and predicting no change gives 0.44. That supports a large change's direction, and not its size. The other quantities are unchecked. Measured with Dy alone, in other stacks: about −0.25 V from a 1 nm cap, of which an unknown share reached the interface (Van Elshocht et al., Journal of Vacuum Science and Technology B 27, 209, 2009). No measured shift was compared for P.", "limits": "There is no silicon channel, gate metal or fixed charge, and the layer was put at the interface by hand. The potentials have no explicit long-range electrostatics. PET-MAD's energies favour large dipoles more than r²SCAN's do, so it probably exaggerates differences between layers. The slab's free faces can set its gap. The melt's height is fixed by an assumed volume for each oxide, which the added thickness mostly repeats.", "note": "This is one small glass. Its step scatters from glass to glass by 0.6 to 1.2 V, depending on the layer, so only the mean of many is a prediction. A state's shares are as our DFT code divides it among the atoms, and another division would give other shares.", "caution": "Some of these results are doubtful; see the notes after them.", "zero_of_the_shifts": "The blank only adds HfO₂ to HfO₂, which should shift nothing, yet its vacuum step lies 0.26 ± 0.05 V from that of the stack with no layer, for an unknown cause. So the zero of these shifts is unsure by about that much, and those from the blank were mostly more negative than the measured ones.", "threshold_shift_of_all_cells_V": {"mean": -0.463, "standard_error": 0.103, "cells": 126, "mean_from_the_stack_with_no_layer": -0.189}, "r2SCAN": {"vacuum_step_hafnia_less_silica_eV": -0.249, "slab_gap_eV": 4.422, "highest_filled_state_shares": {"Si": 0.0, "O": 0.95, "Hf": 0.04, "P": 0.0, "Dy": 0.0}, "lowest_empty_state_shares": {"Si": 0.28, "O": 0.71, "Hf": 0.0, "P": 0.01, "Dy": 0.01}, "threshold_shift_V": -1.278, "largest_force_left_eV_per_angstrom": 0.192, "dopants": {"Dy": {"effective_coordination_number": 4.82, "oxygen_bond_angstrom": 2.24, "share_of_its_oxygens_on_Si": 0.11, "share_of_its_oxygens_on_Hf": 0.44}, "P": {"effective_coordination_number": 3.86, "oxygen_bond_angstrom": 1.533, "share_of_its_oxygens_on_Si": 0.24, "share_of_its_oxygens_on_Hf": 0.33}}, "Si_O_Si_bridges": 45, "oxygens_on_one_Si": 6, "O_O_bonds": 0}, "structure_from_the_learned_potentials": {"cell_angstrom": [10.5, 10.5, 30.0], "elements": "Si Si O O Si O Si O Si Si O O O O O O Si O O Si O O Si O O O O O Si O O O O Si O O Si Si O O Si O Si Si O O Si Si O O O O O O Si O O O O O O O Si O O Si O Si Si O O Si O O O Hf Hf O Hf Hf O Hf Hf O O O O O O Hf O O O O O O O O O Hf Hf O O O Hf Hf O O O Hf O O O O Hf O Hf O O Hf Hf O Hf Hf Hf Hf O O O O O Hf O Hf O O O O O Hf O O O Hf O P O O O O O O O O O Dy Dy P O O O P O P O O O O P P", "tags": "10101111000111100010000110110000000110011110001110101001110001100001000111221222111212212211122122212112111212222121112212112121112222112121112211111111111111111111111111", "positions_angstrom": [[0.777, 3.494, 11.664], [3.743, 7.962, 6.162], [10.238, 7.722, 12.768], [6.683, 7.696, 8.057], [9.91, 6.159, 12.399], [1.262, 7.83, 9.496], [6.696, 9.697, 12.053], [2.715, 5.623, 9.232], [7.82, 4.75, 7.215], [2.595, 2.684, 7.492], [5.491, 1.182, 6.328], [3.022, 0.294, 13.323], [6.617, 5.797, 13.421], [5.714, 0.05, 13.024], [6.159, 10.081, 10.532], [7.615, 5.301, 8.734], [2.109, 6.927, 8.472], [10.08, 1.79, 8.328], [6.195, 6.459, 10.554], [6.416, 6.373, 8.942], [4.412, 10.348, 8.29], [3.906, 3.559, 7.811], [4.159, 0.345, 6.754], [8.285, 9.926, 12.478], [6.528, 8.14, 12.365], [9.396, 4.462, 7.052], [4.541, 2.423, 12.697], [4.154, 1.359, 10.447], [6.806, 7.455, 6.445], [1.114, 6.364, 7.34], [6.284, 1.548, 8.825], [2.072, 2.208, 8.928], [2.573, 7.153, 5.31], [4.028, 4.717, 8.932], [5.128, 5.672, 8.279], [0.204, 2.309, 10.711], [0.038, 8.88, 9.304], [6.64, 1.864, 7.259], [7.368, 5.939, 6.19], [2.362, 3.243, 11.66], [1.558, 0.069, 14.013], [0.36, 5.094, 11.533], [9.765, 9.242, 12.256], [9.496, 8.738, 6.517], [3.752, 9.564, 5.862], [1.523, 3.654, 6.818], [4.492, 0.993, 13.475], [0.703, 1.478, 9.395], [4.446, 3.985, 10.341], [0.493, 5.216, 5.122], [0.048, 3.099, 13.104], [6.892, 3.44, 6.982], [8.642, 3.518, 14.769], [9.544, 8.254, 8.078], [1.056, 6.641, 5.748], [8.474, 6.218, 11.702], [9.681, 8.992, 10.651], [0.799, 10.353, 9.318], [3.296, 7.754, 7.726], [2.926, 1.389, 6.601], [8.011, 1.134, 6.862], [0.395, 10.269, 12.89], [3.876, 2.765, 11.246], [10.473, 7.84, 5.565], [5.292, 7.533, 5.83], [9.605, 1.288, 6.834], [10.063, 10.273, 6.452], [5.246, 0.535, 9.548], [0.107, 3.94, 6.114], [7.954, 8.522, 5.975], [10.096, 2.412, 5.726], [6.893, 6.584, 12.053], [2.932, 0.597, 19.208], [0.373, 9.116, 21.085], [1.79, 3.986, 23.061], [8.51, 0.485, 24.443], [6.764, 2.331, 19.367], [4.508, 7.491, 22.867], [3.263, 0.488, 24.452], [5.924, 2.237, 23.342], [8.106, 1.454, 18.056], [1.773, 9.443, 19.461], [1.59, 2.246, 19.467], [9.76, 3.99, 22.857], [0.377, 2.196, 21.24], [9.759, 0.488, 22.86], [4.559, 2.241, 24.819], [5.635, 9.164, 21.222], [4.509, 0.491, 22.865], [0.676, 5.738, 23.342], [5.618, 5.733, 21.145], [9.114, 5.974, 16.79], [8.342, 9.399, 20.583], [9.758, 7.489, 22.857], [1.789, 7.489, 23.062], [5.336, 2.168, 17.382], [9.807, 2.24, 24.817], [7.367, 9.238, 24.866], [7.366, 5.733, 24.871], [6.687, 9.055, 19.385], [5.924, 9.238, 23.344], [2.87, 4.052, 18.993], [8.32, 2.071, 20.728], [2.116, 2.238, 24.878], [9.37, 7.438, 20.676], [9.592, 0.479, 20.801], [7.937, 4.047, 19.197], [2.117, 9.238, 24.877], [2.49, 7.494, 19.399], [3.261, 7.488, 24.454], [7.038, 0.487, 23.051], [4.509, 3.995, 22.867], [1.789, 0.488, 23.064], [3.15, 9.334, 20.986], [0.676, 2.237, 23.346], [5.635, 2.306, 21.195], [6.766, 5.739, 19.369], [8.325, 5.729, 20.986], [9.808, 9.234, 24.817], [8.512, 7.484, 24.443], [9.348, 3.945, 20.731], [7.365, 2.235, 24.866], [4.31, 0.545, 20.755], [4.105, 7.492, 20.782], [0.675, 9.237, 23.345], [1.582, 5.655, 19.529], [7.039, 3.988, 23.052], [3.066, 2.308, 20.958], [3.059, 5.672, 21.015], [5.829, 0.461, 19.406], [7.035, 7.485, 23.059], [3.261, 3.987, 24.453], [9.808, 5.735, 24.814], [8.512, 3.985, 24.442], [0.354, 5.888, 21.16], [1.113, 5.594, 17.428], [4.558, 5.738, 24.829], [0.365, 0.522, 19.29], [2.116, 5.738, 24.873], [4.179, 3.996, 20.806], [5.417, 3.961, 19.214], [7.896, 7.4, 19.203], [4.56, 9.24, 24.823], [5.922, 5.735, 23.35], [1.284, 2.202, 17.333], [10.0, 3.892, 14.315], [5.349, 7.509, 19.207], [5.937, 3.422, 15.401], [0.54, 3.718, 15.449], [1.847, 9.318, 17.418], [7.038, 1.101, 15.818], [10.396, 7.092, 18.808], [6.171, 5.537, 17.278], [9.312, 0.138, 16.191], [2.941, 3.281, 15.774], [7.317, 5.236, 15.444], [4.365, 4.293, 17.255], [1.791, 8.379, 16.23], [4.71, 1.253, 15.086], [2.85, 7.385, 16.042], [1.569, 9.271, 14.954], [5.786, 2.0, 15.934], [9.97, 5.417, 13.912], [8.078, 0.394, 16.932], [0.307, 7.706, 16.338], [0.32, 3.936, 19.419], [7.315, 9.678, 17.498], [1.355, 1.439, 14.915], [1.614, 2.602, 15.939], [10.413, 6.521, 17.31]]}, "structure_after_r2SCAN": {"cell_angstrom": [10.5, 10.5, 30.0], "elements": "Si Si O O Si O Si O Si Si O O O O O O Si O O Si O O Si O O O O O Si O O O O Si O O Si Si O O Si O Si Si O O Si Si O O O O O O Si O O O O O O O Si O O Si O Si Si O O Si O O O Hf Hf O Hf Hf O Hf Hf O O O O O O Hf O O O O O O O O O Hf Hf O O O Hf Hf O O O Hf O O O O Hf O Hf O O Hf Hf O Hf Hf Hf Hf O O O O O Hf O Hf O O O O O Hf O O O Hf O P O O O O O O O O O Dy Dy P O O O P O P O O O O P P", "tags": "10101111000111100010000110110000000110011110001110101001110001100001000111221222111212212211122122212112111212222121112212112121112222112121112211111111111111111111111111", "positions_angstrom": [[0.673, 3.462, 11.613], [3.743, 7.962, 6.162], [10.075, 7.628, 12.662], [6.683, 7.696, 8.057], [9.772, 6.058, 12.378], [1.263, 7.825, 9.497], [6.631, 9.668, 12.015], [2.714, 5.622, 9.221], [7.82, 4.75, 7.215], [2.595, 2.684, 7.492], [5.491, 1.182, 6.328], [2.915, 0.19, 13.146], [6.096, 5.761, 13.288], [5.639, 0.028, 12.959], [6.115, 10.053, 10.493], [7.615, 5.301, 8.734], [2.109, 6.927, 8.472], [10.08, 1.79, 8.328], [6.117, 6.481, 10.514], [6.416, 6.373, 8.942], [4.412, 10.348, 8.29], [3.906, 3.559, 7.811], [4.159, 0.345, 6.754], [8.218, 9.903, 12.407], [6.487, 8.118, 12.346], [9.396, 4.462, 7.052], [4.409, 2.376, 12.685], [4.126, 1.372, 10.418], [6.806, 7.455, 6.445], [1.114, 6.364, 7.34], [6.284, 1.548, 8.825], [2.072, 2.208, 8.928], [2.573, 7.153, 5.31], [4.028, 4.717, 8.932], [5.128, 5.672, 8.279], [0.174, 2.229, 10.688], [0.032, 8.859, 9.29], [6.64, 1.864, 7.259], [7.368, 5.939, 6.19], [2.273, 3.264, 11.617], [1.486, -0.163, 13.839], [0.197, 5.038, 11.431], [9.647, 9.147, 12.16], [9.496, 8.738, 6.517], [3.752, 9.564, 5.862], [1.523, 3.654, 6.818], [4.363, 0.906, 13.38], [0.708, 1.445, 9.38], [4.413, 3.982, 10.346], [0.493, 5.216, 5.122], [-0.135, 3.04, 12.993], [6.892, 3.44, 6.982], [8.248, 3.67, 14.356], [9.544, 8.254, 8.078], [1.056, 6.641, 5.748], [8.259, 6.028, 11.867], [9.576, 8.928, 10.559], [0.794, 10.324, 9.302], [3.296, 7.754, 7.726], [2.926, 1.389, 6.601], [8.011, 1.134, 6.862], [0.341, 10.105, 12.712], [3.796, 2.768, 11.232], [10.473, 7.84, 5.565], [5.292, 7.533, 5.83], [9.605, 1.288, 6.834], [10.063, 10.273, 6.452], [5.228, 0.546, 9.544], [0.107, 3.94, 6.114], [7.954, 8.522, 5.975], [10.096, 2.412, 5.726], [6.691, 6.538, 12.048], [2.07, 0.394, 18.952], [-0.563, 8.954, 20.764], [0.828, 3.828, 22.743], [7.548, 0.327, 24.124], [5.903, 2.168, 19.193], [3.546, 7.333, 22.549], [2.301, 0.33, 24.134], [4.962, 2.079, 23.024], [7.472, 0.899, 18.312], [0.897, 9.226, 19.141], [0.747, 2.045, 19.213], [8.798, 3.832, 22.538], [-0.555, 2.032, 20.913], [8.797, 0.33, 22.542], [3.597, 2.083, 24.5], [4.688, 9.001, 20.892], [3.547, 0.333, 22.546], [-0.286, 5.58, 23.024], [4.705, 5.593, 20.864], [8.419, 6.287, 16.334], [7.404, 9.235, 20.334], [8.796, 7.331, 22.539], [0.827, 7.332, 22.744], [4.864, 2.185, 17.193], [8.845, 2.082, 24.498], [6.405, 9.08, 24.548], [6.404, 5.575, 24.553], [5.791, 8.892, 19.089], [4.962, 9.08, 23.026], [2.067, 3.956, 18.677], [7.401, 2.005, 20.597], [1.154, 2.08, 24.56], [8.497, 7.355, 20.353], [8.637, 0.366, 20.405], [7.119, 3.845, 18.854], [1.155, 9.08, 24.559], [1.663, 7.274, 19.099], [2.299, 7.33, 24.136], [6.076, 0.329, 22.733], [3.547, 3.837, 22.549], [0.827, 0.33, 22.746], [2.208, 9.13, 20.686], [-0.286, 2.079, 23.028], [4.708, 2.153, 20.883], [5.949, 5.587, 19.129], [7.438, 5.583, 20.646], [8.846, 9.076, 24.499], [7.551, 7.326, 24.125], [8.501, 3.807, 20.409], [6.404, 2.077, 24.547], [3.403, 0.344, 20.451], [3.217, 7.306, 20.477], [-0.287, 9.079, 23.027], [0.736, 5.469, 19.234], [6.077, 3.83, 22.734], [2.169, 2.163, 20.666], [2.135, 5.494, 20.769], [4.935, 0.309, 19.12], [6.074, 7.328, 22.74], [2.299, 3.829, 24.135], [8.846, 5.577, 24.496], [7.55, 3.827, 24.123], [-0.578, 5.743, 20.776], [0.208, 5.54, 17.176], [3.596, 5.58, 24.51], [-0.446, 0.342, 19.005], [1.154, 5.58, 24.555], [3.285, 3.857, 20.502], [4.597, 3.872, 18.963], [7.062, 7.269, 18.877], [3.598, 9.082, 24.505], [4.96, 5.577, 23.032], [0.872, 1.887, 17.114], [9.701, 3.833, 14.154], [4.503, 7.314, 18.91], [5.601, 3.3, 15.138], [-0.032, 3.332, 15.4], [1.538, 9.088, 17.145], [6.808, 1.204, 15.908], [9.639, 7.364, 18.384], [5.477, 5.414, 17.019], [8.738, -0.315, 16.402], [2.448, 3.094, 15.506], [6.754, 5.207, 15.271], [3.621, 4.315, 17.013], [1.497, 8.103, 16.006], [4.483, 1.062, 15.006], [2.406, 6.943, 15.962], [1.626, 8.973, 14.686], [5.459, 1.968, 15.816], [10.022, 5.338, 13.87], [7.451, 0.083, 16.966], [-0.072, 7.671, 15.93], [-0.503, 3.744, 19.088], [6.37, 9.506, 17.161], [1.047, 1.134, 14.741], [1.181, 2.326, 15.74], [9.73, 6.678, 16.957]]}, "notes_on_the_results": {"known_limit": "Where our DFT code holds a lanthanide's 4f shell in the core, it uses pslibrary's PAW files with an added f projector. That projector was set by agreement with VASP, so a repeat in VASP isn't wholly independent. "}, "run_times": ["melt and quench of 2 cells with the learned potential PET-MAD, 64 runs (170 atoms): 3,767 to 6,128 s each on 4 vCPUs (AMD EPYC).", "r²SCAN relaxation in our DFT code, 128 runs (170 atoms): 126 to 942 s each on 16 vCPUs (AMD EPYC, Intel Xeon).", "HSE06 single point in our DFT code, 4 runs (170 atoms): 458 to 932 s each on 16 vCPUs (AMD EPYC, Intel Xeon)."]}